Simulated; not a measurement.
{"formula": "Sc2Rh4ZnIn", "space_group": "P4/mmm", "property": "relaxed structure and formation energy", "method": {"name": "r²SCAN", "program": "dft", "known_error": "On alloys and other crystals with few anions or none in our tests, it missed measured formation enthalpies by 0.05 eV per atom and volumes by 1.5% on average. Its competing phases and elements may have used any of our builds. Put on one zero, their energies agreed within 0.13 meV per atom in nine of ten, but about one magnetic run in fifty ended in another state."}, "notes": ["A learned potential took the relaxation's first steps, and DFT finished it. No distortion of lower symmetry was looked for, except any that an order of spins or orbitals brings, so the crystal may be unstable against one.", "The hull is built from a list of measured and predicted phases of these elements, in the same method. Most of those were relaxed by a learned potential and then loosely by DFT, which in a few left the potential's cell as it was.", "In our tests the cohesive energies of 22 transition metals missed by 0.4 eV per atom on average, and a compound carries its elements' errors in proportion.", "The states at the Fermi level are averaged over about 0.1 eV.", "A label such as Sc1 counts that element's sites, in the structure's order.", "Our list of phases has no other structure of this formula, so none was compared."], "values": {"formation_energy_eV_per_atom": -0.873, "energy_above_hull_meV_per_atom": 5, "cohesive_energy_eV_per_atom": 5.08, "band_gap_eV": 0.0, "states_at_fermi_level_per_eV_per_atom": 0.33, "unenhanced_sommerfeld_coefficient_mJ_per_K2_per_mol_of_atoms": 0.78, "density_g_per_cm3": 9.09, "volume_Å3_per_atom": 15.57, "magnetic_order": "none", "dimensions_of_bonding": 3, "is_polar": false, "nearest_neighbours_Å": {"Rh–Zn": 2.7, "Sc–Rh": 2.7, "Rh–In": 2.75}, "neighbours": {"Sc1": "8 Rh at 2.75 Å, 2 Zn at 3.15 Å and 4 In at 3.15 Å", "Sc2": "8 Rh at 2.70 Å, 2 In at 3.15 Å and 4 Zn at 3.15 Å", "Rh": "4 Sc (2 at 2.70 and 2 at 2.75 Å), 2 Zn at 2.70 Å, 2 In at 2.75 Å and 5 Rh (1 at 3.05 and 4 at 3.15 Å)", "Zn": "8 Rh at 2.70 Å and 6 Sc at 3.15 Å", "In": "8 Rh at 2.75 Å and 6 Sc at 3.15 Å"}, "lowest_mixture_of_other_formulas": [{"formula": "ScRh2In", "space_group": "Fm-3m", "share_of_atoms": 0.5, "formation_energy_eV_per_atom": -0.926, "structure_is_from": "the Materials Project"}, {"formula": "ScRh2Zn", "space_group": "P4/mmm", "share_of_atoms": 0.5, "formation_energy_eV_per_atom": -0.83, "structure_is_from": "OQMD"}], "energy_above_that_mixture_meV_per_atom": 5}, "structure": {"cell": {"a": 4.45, "c": 6.292}, "sites": [["Sc", "1a", 0, 0, 0], ["Sc", "1d", 0.5, 0.5, 0.5], ["Rh", "4i", 0, 0.5, 0.2577], ["Zn", "1b", 0, 0, 0.5], ["In", "1c", 0.5, 0.5, 0]], "relaxed_in": "r²SCAN", "before_relaxation": {"source": "a calculated one from the Open Quantum Materials Database", "space_group": "P4/mmm", "cell": {"a": 4.488, "c": 6.357}, "sites": [["Sc", "1a", 0, 0, 0], ["Sc", "1d", 0.5, 0.5, 0.5], ["Rh", "4i", 0, 0.5, 0.258], ["Zn", "1b", 0, 0, 0.5], ["In", "1c", 0.5, 0.5, 0]]}}, "notes_on_the_results": {"notes": ["The formation energy is relative to hcp Sc (ferromagnetic in r²SCAN, unlike the real metal; the moments lower that metal by about 40 meV per Sc atom), fcc Rh, hcp Zn and tetragonal In.", "No lower state came from starting with parallel spins."]}, "run_times": {"relaxation_and_ground_state": ["The learned potential PET-MAD, first guess at the structure, which DFT may not use (8 atoms): 17 s on 4 vCPUs (Intel Xeon).", "r²SCAN single point, 5 runs (8 atoms): from 7 s (256 k-points, light settings) to 14 s (256 k-points, spin-polarised, light settings) on 4 vCPUs (AMD EPYC), summing to 57 s.", "r²SCAN relaxation (8 atoms, 294 k-points, 4 steps): 13 s on 4 vCPUs (AMD EPYC).", "r²SCAN single point with band energies (8 atoms, 392 k-points, bands at 186 k-points): 18 s on 4 vCPUs (AMD EPYC).", "Together these used 7.0 vCPU-minutes."]}}